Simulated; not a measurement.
{"formula": "Au4InSn5", "space_group": "Immm", "property": "relaxed structure and formation energy", "method": {"name": "r²SCAN", "program": "our DFT code", "known_error": "On alloys and other crystals with few anions or none in our tests, it missed measured formation enthalpies by 0.05 eV per atom and volumes by 1.5% on average. Its competing phases and elements may have used any of our builds. Put on one zero, their energies agreed within 0.13 meV per atom in nine of ten, but about one magnetic run in fifty ended in another state."}, "notes": ["A learned potential took the relaxation's first steps, and DFT finished it. No distortion of lower symmetry was looked for, except any that an order of spins or orbitals brings, so the crystal may be unstable against one.", "The values with spin–orbit coupling rest on a further run, with no atom moved. All the others leave it out. In our tests on six compounds, our DFT code and VASP differed by 0.01 eV per atom on average in the coupling's effect on the formation energy.", "The hull is built from a list of measured and predicted phases of these elements, in the same method. Most of those were relaxed by a learned potential and then loosely by DFT, which in a few left the potential's cell as it was.", "In our tests the cohesive energies of 22 transition metals missed by 0.4 eV per atom on average, and a compound carries its elements' errors in proportion.", "The states at the Fermi level are averaged over about 0.1 eV.", "A label such as Au1 counts that element's sites, in the structure's order.", "The formation energy is relative to fcc Au, tetragonal In and grey Sn.", "Our list of phases has no other structure of this formula, so none was compared.", "r²SCAN puts grey tin, the reference for Sn, about 0.1 eV per atom too far below white tin, the metal (against the real difference in Mehl et al., arXiv:2010.07168). So a metal's formation energy can be about 0.1 eV too high for each Sn atom, as our fit to measured intermetallics also finds, with a wide scatter. That changes its energy above the hull only where elemental Sn is a competing phase."], "structure": {"cell": {"a": 4.389, "b": 7.406, "c": 15.721}, "sites": [["Au", "4g", 0, 0.2367, 0], ["Au", "4i", 0, 0, 0.292], ["In", "2b", 0, 0.5, 0.5], ["Sn", "2c", 0.5, 0.5, 0], ["Sn", "8l", 0, 0.28, 0.1722]], "relaxed_in": "r²SCAN", "before_relaxation": {"source": "a calculated one from the Alexandria database", "space_group": "Immm", "cell": {"a": 4.481, "b": 7.449, "c": 15.818}, "sites": [["Au", "4g", 0, 0.234, 0], ["Au", "4i", 0, 0, 0.2951], ["In", "2b", 0, 0.5, 0.5], ["Sn", "2c", 0.5, 0.5, 0], ["Sn", "8l", 0, 0.2789, 0.1722]]}}, "values": {"formation_energy_eV_per_atom": -0.089, "energy_above_hull_meV_per_atom": 57, "cohesive_energy_eV_per_atom": 3.33, "band_gap_eV": 0.0, "states_at_fermi_level_per_eV_per_atom": 0.36, "unenhanced_sommerfeld_coefficient_mJ_per_K2_per_mol_of_atoms": 0.85, "density_g_per_cm3": 9.72, "volume_Å3_per_atom": 25.55, "magnetic_order": "none", "formation_energy_with_spin_orbit_eV_per_atom": -0.1, "band_gap_with_spin_orbit_eV": 0.0, "states_at_fermi_level_with_spin_orbit_per_eV_per_atom": 0.35, "dimensions_of_bonding": 3, "is_polar": false, "nearest_neighbours_Å": {"Au–Sn": 2.73, "Au–In": 2.81}, "neighbours": {"Au1": "4 Sn (2 at 2.73 and 2 at 2.94 Å) and 2 In at 2.81 Å", "Au2": "7 Sn (4 at 2.79, 2 at 2.80 and 1 at 3.27 Å)", "In": "4 Au at 2.81 Å [square, angles 77 to 103°]", "Sn1": "6 Au (4 at 2.94 and 2 at 3.27 Å)", "Sn2": "4 Au (1 at 2.73, 2 at 2.79 and 1 at 2.80 Å) and 3 Sn (1 at 3.26 and 2 at 3.32 Å)"}, "shortest_distances_of_other_pairs_Å": {"Au–Au": 3.51, "In–Sn": 3.7}, "lowest_mixture_of_other_formulas": [{"formula": "Au2Sn3", "space_group": "Pnma", "share_of_atoms": 0.8, "formation_energy_eV_per_atom": -0.115, "structure_is_from": "our own calculations"}, {"formula": "AuIn2", "space_group": "Fm-3m", "share_of_atoms": 0.12, "formation_energy_eV_per_atom": -0.312, "structure_is_from": "the Materials Project"}, {"formula": "Au2InSn", "space_group": "P2_1/m", "share_of_atoms": 0.08, "formation_energy_eV_per_atom": -0.214, "structure_is_from": "Alexandria"}], "energy_above_that_mixture_meV_per_atom": 57}, "notes_on_the_results": {"notes": ["The relaxed crystal is itself among the listed phases, one from Alexandria.", "No lower state came from starting with parallel spins."]}, "run_times": {"relaxation_and_ground_state": ["The learned potential PET-MAD, first guess at the structure, which DFT may not use (10 atoms): 8 s on 4 vCPUs (AMD EPYC).", "Our DFT code, r²SCAN single point, 4 runs (10 atoms): from 9 s (135 k-points, light settings) to 18 s (135 k-points, spin-polarised, light settings) on 4 vCPUs (AMD EPYC), summing to 61 s.", "Our DFT code, r²SCAN single point (10 atoms, 432 k-points): 10 s on 16 vCPUs (AMD EPYC).", "Our DFT code, r²SCAN relaxation (10 atoms, 160 k-points, 5 steps): 13 s on 16 vCPUs (AMD EPYC).", "Our DFT code, r²SCAN single point with band energies (10 atoms, 200 k-points, bands at 175 k-points): 17 s on 16 vCPUs (AMD EPYC).", "Our DFT code, r²SCAN single point with density of states (10 atoms, 80 k-points, 640-point k-mesh for the density of states): 12 s on 16 vCPUs (AMD EPYC).", "Our DFT code, r²SCAN+SOC single point with density of states (10 atoms, 80 k-points, 640-point k-mesh for the density of states): 33 s on 16 vCPUs (AMD EPYC).", "Together these used 27 vCPU-minutes."]}}